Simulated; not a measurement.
{"formula": "RbAcMo2O7", "space_group": "P4/mmm", "property": "relaxed structure and formation energy", "method": {"name": "r²SCAN+U (U = 2.7 eV on Mo)", "program": "dft", "known_error": "On oxides and halides with a U in our tests, it missed measured formation enthalpies by 0.03 eV per atom and volumes by 1% on average."}, "notes": ["A learned potential took the relaxation's first steps, and DFT finished it. No distortion of lower symmetry was looked for, except any that an order of spins or orbitals brings, so the crystal may be unstable against one.", "The values with spin–orbit coupling rest on a further run, with no atom moved and the spins started along c. All the others leave it out.", "The hull is built from a list of measured and predicted phases of these elements, in the same method. Most of those were relaxed by a learned potential and then loosely by DFT, which in a few left the potential's cell as it was.", "The energies of the metals with a U, and of O₂, F₂ and Cl₂, each have a shift that is fitted to measured formation enthalpies.", "A label such as O1 counts that element's sites, in the structure's order.", "The formation energy is relative to bcc Rb, fcc Ac, Mo's fitted energy and O₂'s fitted energy.", "Our list of phases has no other structure of this formula, so none was compared.", "Actinium has no stable isotope, so this crystal is radioactive.", "Its gap is called direct or indirect in the zone of the magnetic cell, which is twice as large as the crystal's primitive cell and folds its bands.", "The gap in r²SCAN+U may be too narrow, but a U on Mo or W can also open a gap in a crystal that is really a metal.", "r²SCAN+U can choose the wrong magnetic order, or give one to a crystal that really has none.", "A U can give moments to a compound with one d electron that really has none, as it does the metal SrVO₃, and VO₂, whose ions really pair."], "caution": "Some of these results are doubtful; see the notes after them.", "structure": {"cell": {"a": 3.943, "c": 10.724}, "sites": [["Rb", "1a", 0, 0, 0], ["Ac", "1b", 0, 0, 0.5], ["Mo", "2h", 0.5, 0.5, 0.2949], ["O", "1d", 0.5, 0.5, 0.5], ["O", "2h", 0.5, 0.5, 0.1339], ["O", "4i", 0, 0.5, 0.3286]], "relaxed_in": "r²SCAN+U (U = 2.7 eV on Mo)", "before_relaxation": {"source": "a calculated one from the Alexandria database", "space_group": "P4/mmm", "cell": {"a": 4.018, "c": 10.873}, "sites": [["Rb", "1a", 0, 0, 0], ["Ac", "1b", 0, 0, 0.5], ["Mo", "2h", 0.5, 0.5, 0.2984], ["O", "1d", 0.5, 0.5, 0.5], ["O", "2h", 0.5, 0.5, 0.1359], ["O", "4i", 0, 0.5, 0.3327]]}}, "values": {"formation_energy_eV_per_atom": -2.543, "energy_above_hull_meV_per_atom": 8, "band_gap_eV": 1.48, "gap_is_direct": false, "least_direct_gap_eV": 1.65, "density_g_per_cm3": 6.14, "volume_Å3_per_atom": 15.16, "magnetic_order": "antiferromagnetic", "kind_of_order_is_decided_in_this_method": true, "net_moment_μB_per_formula_unit": 0.0, "formation_energy_with_spin_orbit_eV_per_atom": -2.541, "band_gap_with_spin_orbit_eV": 1.46, "dimensions_of_bonding": 3, "is_polar": false, "nearest_neighbours_Å": {"Mo–O": 1.73, "Ac–O": 2.7, "Rb–O": 3.14}, "neighbours": {"Rb": "8 O at 3.14 Å [distorted RbO₈ cube]", "Ac": "12 O (8 at 2.70 and 4 at 2.79 Å) [AcO₁₂ cuboctahedron]", "Mo": "6 O (1 at 1.73, 4 at 2.00 and 1 at 2.20 Å) [MoO₆ octahedron, uneven bonds, angles 80 to 100°]", "O1": "2 Mo at 2.20 Å (180° apart) and 4 Ac at 2.79 Å", "O2": "1 Mo at 1.73 Å and 4 Rb at 3.14 Å", "O3": "2 Mo at 2.00 Å (159° apart) and 2 Ac at 2.70 Å"}, "shortest_distances_of_other_pairs_Å": {"Ac–Mo": 3.55, "Rb–Rb": 3.94, "Ac–Ac": 3.94, "Mo–Mo": 3.94}, "lowest_mixture_of_other_formulas": [{"formula": "RbAcMo2O8", "space_group": "P4/nnc", "share_of_atoms": 0.545, "formation_energy_eV_per_atom": -2.554, "structure_is_by_analogy": true}, {"formula": "AcMoO3", "space_group": "Pnma", "share_of_atoms": 0.227, "formation_energy_eV_per_atom": -2.944, "structure_is_by_analogy": true}, {"formula": "Rb2MoO4", "space_group": "C2/m", "share_of_atoms": 0.159, "formation_energy_eV_per_atom": -2.191, "structure_is_from": "the Materials Project"}, {"formula": "MoO2", "space_group": "P4_2/mnm", "share_of_atoms": 0.068, "formation_energy_eV_per_atom": -2.052, "structure_is_from": "the Materials Project"}], "energy_above_that_mixture_meV_per_atom": 8}, "notes_on_the_results": {"notes": ["Through its 12 O, Ac shares faces with 4 Ac and 8 Mo, and corners with 4 Ac. Through its 6 O, Mo shares faces with 4 Ac, and corners with 5 Mo (Mo–O–Mo 159 to 180°). That count leaves out Rb.", "Occupations of the d shells' natural orbitals, out of 1 for each spin, with U = 2.7 eV on Mo: Mo, majority 0.96, 0.41, 0.35, 0.34 × 2 and minority 0.39, 0.34, 0.30 × 2, 0.25.", "The electrons with a U may settle in several states, and this is the lowest that a search found in this cell."]}, "run_times": {"relaxation_and_ground_state": ["The learned potential PET-MAD, first guess at the structure, which DFT may not use (11 atoms): 13 s on 4 vCPUs (AMD EPYC).", "r²SCAN+U single point, 14 runs: from 22 s (11 atoms, 128 k-points, light settings) to 1.8 min (22 atoms, 64 k-points, spin-polarised, light settings) on 4 vCPUs (Intel Xeon), summing to 14 min.", "r²SCAN+U single point, 5 runs (22 atoms, spin-polarised): from 16 s (64 k-points, light settings) to 26 s (147 k-points) on 16 vCPUs (Intel Xeon), summing to 1.8 min.", "r²SCAN+U search for the lowest filling of the orbitals, 2 runs (spin-polarised, light settings): 46 s (22 atoms, 9 k-points) and 2.9 min (11 atoms, 16 k-points) on 4 vCPUs (Intel Xeon).", "r²SCAN+U relaxation, 2 runs (spin-polarised): 52 s (22 atoms, 32 k-points, 5 steps) and 75 s (11 atoms, 256 k-points, 7 steps) on 16 vCPUs (Intel Xeon).", "r²SCAN+U single point with band energies, 4 runs (22 atoms, 147 k-points, spin-polarised): from 28 s (bands at 22 k-points) to 46 s (bands at 51 k-points) on 16 vCPUs (Intel Xeon), summing to 2.4 min.", "r²SCAN+U single point with band energies (22 atoms, 25 k-points, bands at 11 k-points, spin-polarised): 53 s on 4 vCPUs (Intel Xeon).", "r²SCAN+U+SOC single point with band energies (22 atoms, 25 k-points, bands at 11 k-points): 2.1 min on 16 vCPUs (Intel Xeon).", "Together these used 3.4 vCPU-hours."]}}